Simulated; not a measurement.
{"film": "amorphous In₂O₃", "defect": "one H in an oxygen vacancy", "series": "Single H atoms in oxygen vacancies in amorphous In₂O₃, from site to site", "method": "Plane-wave PAW DFT in our DFT code, at the one k-point (¼, ¼, ¼) and at the film's own fixed lattice. r²SCAN found the structures, with the middle of a smooth cutoff at 330 eV in the searches and then at 540 eV. HSE06, DD-PBE0 and HISS are single points at those structures, at 510 eV. DD-PBE0 has 1/ε∞ = 0.243 of exact exchange, by the film's calculated ε∞, and HISS is a double range-separated hybrid. An even number of electrons was relaxed without spin, and then tested for a lower magnetic state in r²SCAN, but in the hybrids only at saddles with a narrow gap. \"HSE06, relaxed\" is no single point, but has each structure converged again in HSE06. At each charge DFT relaxed starting structures about the site, and for a full shell that stayed there a learned potential proposed more. The lowest form at the site was taken, which needn't be the lowest in the cell. Where hops were searched, it then settled, step by step, into any lower minimum that it reaches with its electrons kept, either over less than 0.2 eV or, if that minimum is no hop away, by a way no higher than its lowest hop. Values are for the settled form unless they say otherwise. Only forms with the H on metal were searched, and a hydroxyl beside trapped electrons may lie lower. Further electrons count as the defect's if a metal within 4.2 Å of the H has a good share of them, so their trap may be a new bond beside it. Some starts at −1 moved metals or an O by 1 to 3 Å to make room for one, and how fast such a form arises is unknown. The learned potential followed up only the first round of those starts, and only where that gave a new or lower form. A formation energy has the Fermi level at the conduction edge, counts O from ½O₂ and H from ½H₂ at rest, and has Kumagai and Oba's correction for a charge's images. A level (q/q′) is the Fermi level at which those charges tie. Levels are counted from the same method's conduction edge in the perfect cell, with its atoms at rest, so a negative one is in the gap and a positive one in the band. That edge is at Γ, from a 2×2×2 mesh. Electrons that spread over more than a quarter of the atoms are the band's, and give no value. Atoms' shares and charges, lengths and harmonic wavenumbers are r²SCAN's. A free energy adds the ideal gas and three modes for each atom that comes or goes, and no other change in the film's vibrations or edges. To see whether the glass itself had relaxed, each full shell's form was undone, with any missing O put back in the best of up to 25 holes. A form one hop away wasn't, and may include such a gain. It's the end of one of the lowest few hops, and others may end lower. In, Ga and Zn count as bonded to O within 2.65, 2.35 and 2.5 Å, and to H within 2.45, 2.2 and 2.25. A bond to O is broken or made if it passes that by 0.15 Å on both sides. Coordinates are in Å from the O, the vacant site, the H or the middle of two H.", "film's_making": "The film is modelled by 7 cubic, periodic and stoichiometric cells of 180 atoms, with no surface and no hydrogen of their own. A learned potential cooled each from a melt, at 30 K/ps from 1,900 to 700 K, at no pressure. Most compositions were cooled more slowly, but those like this one then tend to crystallise. 5 more of this film's cells were dropped for beginning to crystallise. r²SCAN relaxed the cells to zero pressure, though a cube keeps a shear stress of about 1 GPa, and aged them: it put a vacancy (neutral, and +2) or a proton at each O, or a hydride beside each metal atom, relaxed, undid that and relaxed again, and kept any form that was over 0.04 eV lower with no O–O or metal–metal bond. A wider search can still find lower ones. A sputtered or ALD film isn't made so, and its structure may differ.", "known_errors": "At 34 sites r²SCAN's search was repeated with twice the effort and another seed. Of their 60 forms, 49 kept their energy within 0.05 eV. Seven came out lower, by up to 0.4 eV (about 30% of r²SCAN's gap), and four higher, by up to 0.75. Forms in five compositions were relaxed again in cells eight times as large, in r²SCAN at the lower cutoff and with no new search. Some bare vacancies then gave their electrons to the band, and fell by 0.4 to 1.5 eV (30% of r²SCAN's gap or more), so the small cell can hold forms that a film wouldn't. They were all three neutral ones whose filled level lay within 0.3 eV of the conduction edge, three of 13 from there to 0.7, and seven of nine at +1 within 0.6, but none of 13 deeper forms. With electrons kept at the defect, 39 levels moved by 0.05 eV (root mean square; 4% of that gap), and 81 formation energies by 0.06, but 20 others, in which more than five atoms move over 0.5 Å, by 0.18 (15%). At the same structures, 16 r²SCAN levels differed in VASP by 0.04 eV, and 40 formation energies by 0.07 (root mean squares; 3 and 5% of the gap). From each method's conduction edge, 29 levels lay on average 0.57 eV higher in r²SCAN than in the RPA with G₀W₀'s edge, and 0.40 higher in HSE06 (19 and 14% of G₀W₀'s gap). DD-PBE0's and HISS's differed from the RPA's by 2 and 5% of it (root mean squares), though their gaps are 17% wider. Those tests were made before starts that rearrange the film were added at −1. With about twice the starts, that form's energy then stayed within 0.05 eV at 11 of 16 sites, fell at two, by up to 0.7 eV (about half of r²SCAN's gap), and rose at three, by up to 0.5. In cells eight times as large, 20 forms with two electrons trapped beside one H were relaxed again too. Five of the nine whose filled level lay over r²SCAN's conduction edge or within 0.3 eV of it gave them to the band, but none of 11 deeper ones. With their electrons kept, their levels moved by 0.05 eV (root mean square; 3% of r²SCAN's gap). ", "lab_check": "We found no measured thermodynamic level or formation energy of this defect in an amorphous film, so those and their trends with composition are unchecked. In crystalline ZnO, r²SCAN makes H on an O site a shallow donor, as is observed. Five of hydrogen's harmonic wavenumbers in crystalline ZnO and In₂O₃ were 5.3% from measured ones in r²SCAN (root mean square, with the stretches' anharmonicity taken out), which just misses our bar of 5%. This defect's two were 8% low and 5% high. HSE06's gap of amorphous InGaZnO₄ is 21% under measured ones, and DD-PBE0's and HISS's are 8 to 9% over.", "cell": {"atoms": "In72 O108", "side_Å": 13.55, "film's_density_g/cm³": 6.77}, "site": "cell 2, site 152 (In4), an O that was chosen at random, apart from its cell's others", "that_O_in_the_perfect_film": {"its_metals_(and_how_many_O_each_has)": "In at 2.12 Å (6 O), In at 2.15 Å (5 O), In at 2.17 Å (5 O), In at 2.47 Å (5 O)", "Bader_charge_e": -1.29, "electron's_potential_energy_over_the_mean_at_O_eV": -0.19, "atoms_within_3.5_Å_xyz": "O 0.00 0.00 0.00; In 0.69 -1.95 0.46; In 1.27 1.74 0.08; In -1.09 -0.58 -1.78; In -1.23 0.87 1.96; O -2.53 -0.29 0.95; O 0.62 1.70 2.16; O 2.20 -1.61 -1.12; O -0.72 -2.67 -1.49; O -0.79 -2.51 1.81; O -2.15 1.17 -2.09; O -0.27 3.21 -0.09; O 0.40 -0.39 -3.20; O 1.96 1.84 -1.87; O 3.21 1.11 0.62; O 2.49 -1.79 1.68"}, "cell's_gap_eV": {"r²SCAN": 1.09, "HSE06": 2.04, "DD-PBE0": 2.66, "HISS": 2.96, "HSE06, relaxed": 2.1}, "calculated_static_permittivity_in_the_correction": 15.9, "charges": [{"charge": "+1", "starting_structures": "28", "hydrogen_is": "H on metal", "hydrogen": [{"nearest_O_Å": 2.534, "its_metals": "In at 1.81 Å (5 O), In at 2.21 Å (5 O)", "Bader_charge_e": -0.43}], "from_the_chosen_site_Å": 0.46, "film's_change": {"furthest_move": "In by 0.81 Å", "move_over_0.5_Å": "2 In and 3 O", "bonds_broken": "3 In–O", "bonds_made": "4 In–O"}, "atoms_within_3.5_Å_xyz": "H 0.00 0.00 0.00; In 0.66 -1.53 0.71; In -1.23 -0.38 -1.80; O -2.27 0.07 1.13; O 2.43 -1.12 -0.70; O -0.75 -2.39 -1.32; O 0.51 -0.03 -2.88; In -1.25 1.33 2.33; O -0.77 -2.15 2.09; O -2.09 1.51 -1.74; O 0.65 2.02 2.31; In 1.70 2.77 0.51; O 2.28 -1.23 2.12; O 2.09 2.27 -1.47; In 2.53 0.31 -2.35", "H's_wavenumbers_cm⁻¹": [1432, 716, 666], "formation_energy_eV": {"r²SCAN": 2.58, "HSE06": 2.47, "DD-PBE0": 2.75, "HISS": 3.09, "HSE06, relaxed": 2.49}, "of_which_the_images'_correction_in_r²SCAN_eV": 0.07, "to_add_for_a_free_energy_eV": {"for its O, against 0.2 bar of O₂": {"100 °C": -0.39}, "for its H, against 0.05 bar of H₂": {"100 °C": 0.29}, "note": "Those two gases can't be in equilibrium together. In H₂, water sets a far lower potential for O, which wasn't calculated."}}, {"charge": "0", "starting_structures": "9, of which 7 gave electrons to the conduction band", "hydrogen_is": "H on metal", "hydrogen": [{"nearest_O_Å": 2.649, "its_metals": "In at 1.90 Å (3 O), In at 1.96 Å (5 O)", "Bader_charge_e": -0.45}], "trapped_electrons": {"of_the_highest_filled_level": "In with 3 O has 29% (and gains 0.56 e), In with 4 O has 9% (and gains 0.13 e)", "closest_of_those_metals": "In–In at 3.22 Å, against 3.56 in the perfect film"}, "from_the_chosen_site_Å": 0.42, "film's_change": {"furthest_move": "O by 2.03 Å", "move_over_0.5_Å": "6 O and 1 In", "bonds_broken": "7 In–O", "bonds_made": "7 In–O"}, "trapped_electrons'_Kohn–Sham_level_eV": {"r²SCAN": -0.32, "HSE06": -0.85, "DD-PBE0": -1.46, "HISS": -1.5, "HSE06, relaxed": -0.77}, "formation_energy_eV": {"r²SCAN": 5.05, "HSE06": 5.1, "DD-PBE0": 5.09, "HISS": 5.72, "HSE06, relaxed": 5.08}}, {"charge": "−1", "starting_structures": "97, of which 80 gave electrons to the conduction band, 2 trapped their charge elsewhere in the film and 4 went to another place or bonding", "hydrogen_is": "H on metal", "hydrogen": [{"nearest_O_Å": 2.635, "its_metals": "In at 1.95 Å (4 O), In at 2.04 Å (5 O)", "Bader_charge_e": -0.48}], "trapped_electrons": {"of_the_highest_filled_level": "In with 4 O has 15% (and gains 0.53 e), In with 5 O has 15% (and gains 0.45 e)", "closest_of_those_metals": "In–In at 2.74 Å, against 3.36 in the perfect film"}, "from_the_chosen_site_Å": 0.34, "film's_change": {"furthest_move": "O by 1.11 Å", "move_over_0.5_Å": "4 O and 1 In", "bonds_broken": "3 In–O", "bonds_made": "5 In–O"}, "atoms_within_3.5_Å_xyz": "H 0.00 0.00 0.00; In 0.92 1.71 0.16; In 0.25 -1.99 0.42; O 1.82 -1.56 -1.10; O 0.16 1.58 2.21; O -2.60 -0.31 0.80; In -1.79 1.02 2.07; O 2.03 -1.62 1.68; O 1.68 1.92 -1.78; In -1.75 -0.86 -2.47; O -1.04 -2.16 2.04; O 2.87 1.29 0.76; O 0.12 -0.12 -3.25; O -0.53 3.25 -0.02; In 3.32 -0.70 0.25; O -2.46 1.06 -2.10; In 2.13 -0.03 -2.67", "H's_wavenumbers_cm⁻¹": [1162, 782, 692], "trapped_electrons'_Kohn–Sham_level_eV": {"r²SCAN": 0.23, "HSE06": -0.18, "DD-PBE0": -0.76, "HISS": -0.58, "HSE06, relaxed": -0.42}, "formation_energy_eV": {"r²SCAN": 5.02, "HSE06": 4.68, "DD-PBE0": 4.43, "HISS": 4.76, "HSE06, relaxed": 4.62}, "of_which_the_images'_correction_in_r²SCAN_eV": 0.08, "to_add_for_a_free_energy_eV": {"for its O, against 0.2 bar of O₂": {"100 °C": -0.39}, "for its H, against 0.05 bar of H₂": {"100 °C": 0.28}, "note": "Those two gases can't be in equilibrium together. In H₂, water sets a far lower potential for O, which wasn't calculated."}}], "level_(+1/−1)_from_the_conduction_edge_eV": {"r²SCAN": 1.22, "HSE06": 1.11, "DD-PBE0": 0.84, "HISS": 0.83, "HSE06, relaxed": 1.06}, "stable_charge_at_the_conduction_edge,_before_any_hop": {"r²SCAN": "+1", "HSE06": "+1", "DD-PBE0": "+1", "HISS": "+1", "HSE06, relaxed": "+1"}, "those_methods_agree_on_it": true, "formation_energy_of_this_site's_vacancy_with_no_H,_before_any_settling_elsewhere,_by_charge_eV": {"+2": {"r²SCAN": 2.24, "HSE06": 2.29, "DD-PBE0": 2.86, "HISS": 3.4, "HSE06, relaxed": 2.33}, "0": {"r²SCAN": 3.32, "HSE06": 3.08, "DD-PBE0": 3.09, "HISS": 3.58, "HSE06, relaxed": 3.06}}, "energy_of_filling_it_from_H₂,_for_each_H,_with_electrons_at_the_conduction_edge_eV": {"from charge 0 to +1": {"r²SCAN": -0.74, "HSE06": -0.61, "DD-PBE0": -0.34, "HISS": -0.49, "HSE06, relaxed": -0.56}, "from charge +2 to +1": {"r²SCAN": 0.34, "HSE06": 0.18, "DD-PBE0": -0.11, "HISS": -0.31, "HSE06, relaxed": 0.17}}, "notes": ["At charge 0, in r²SCAN, the highest filled level lies over the conduction edge or within 0.6 eV of it, so in a larger cell the band may take its electrons.", "At charge −1, in r²SCAN and HSE06, the highest filled level lies over the conduction edge or within 0.3 eV of it, so in a larger cell the band may take its electrons."], "note_on_the_runs": "A run of rough relaxations has up to four, with the time of all and the steps of the longest.", "run_times": ["rough r²SCAN relaxations of a search, in our DFT code, 21 runs (180 atoms): 54 to 887 s each on 8 vCPUs (AMD EPYC).", "relaxations with a learned potential, and not DFT (180 atoms): 4 s on one shared H100.", "rough r²SCAN relaxations of a search, in our DFT code, 39 runs (180 atoms): 128 to 1,848 s each on 4 vCPUs (AMD EPYC, AMD EPYC 9755, Intel Xeon).", "r²SCAN relaxation and single point, in our DFT code, 6 runs (180 atoms): 180 to 673 s each on 8 vCPUs (AMD EPYC, AMD EPYC 9755, Intel Xeon).", "single points in HSE06, DD-PBE0, HISS, with the search for lower states, in our DFT code, 2 runs (180 atoms): 42 to 52 s each on one H200.", "HSE06 relaxation and single point, in our DFT code, 2 runs (180 atoms): 23 to 24 s each on one H200.", "r²SCAN force constants by finite differences, in our DFT code, 3 runs (180 atoms): 327 to 352 s each on 8 vCPUs (AMD EPYC, AMD EPYC 9755).", "single points in HSE06, DD-PBE0, HISS, with the search for lower states, in our DFT code, 2 runs (180 atoms): 48 to 151 s each on one H100.", "HSE06 relaxation and single point, in our DFT code, 2 runs (180 atoms): 27 to 61 s each on one H100.", "the molecule O₂ in each method, in our DFT code (2 atoms): 53 s on one H200.", "the molecule H₂ in each method, in our DFT code (2 atoms): 69 s on one H200.", "single points in r²SCAN, HSE06, DD-PBE0, HISS, with the search for lower states, in our DFT code (180 atoms): 145 s on one H200.", "single points in HSE06, with the search for lower states, in our DFT code (180 atoms): 43 s on one H200."]}